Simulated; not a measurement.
{"property": "core-level binding energies and their shifts (XPS)", "surface": "Si₀.₅Ge₀.₅(100)-(2×1), with one H on each dimer atom", "species": "O3 (ozone), adsorbed whole. 2 of its O are each bonded to 1 Si of the surface. Within the slab 1 Ge–Si and 1 Si–H bonds opened and 1 Ge–H bond formed.", "series": ["Core levels after adsorption of oxidants on Si₀.₅Ge₀.₅(100)-(2×1), with one H on each dimer atom, changing the oxidant", "Core levels after adsorption of O3 on H-ended (100) faces, changing the semiconductor", "Core levels after adsorption of O3 on Si₀.₅Ge₀.₅(100), changing how the surface is ended"], "slab": "The slab was cut from the bulk crystal, with 7 atomic layers and an H-capped back. The lowest 2 layers and their H are held. Here its cell has 28 Si, 28 Ge, 24 H and 3 O in all, on 1.22 nm², which makes 0.82 of the added species per nm². The alloy is one random arrangement, with each layer half Ge and every dimer Si–Ge, whereas Ge gathers at a real face.", "definition": "A binding energy is the energy that takes one electron out of that atom's core shell, with the other electrons relaxed and the nuclei held, as in the main line of an X-ray photoelectron spectrum (XPS). It counts from the clean face's vacuum level, with the substrate's own lines held where they are on the clean face, as spectra are aligned in practice. A measured spectrum counts from the sample's Fermi level, and so lies several eV lower, so it's the distances between the lines here, the substrate's included, that compare with one. A shift is this line less the other, so that a positive one is a higher binding energy. Its initial-state part is the change in the depth of the shell's Kohn–Sham level without a hole, and its final-state part is the rest, which is negative where the hole is better screened. Satellites, multiplets and vibrations are left out.", "method": "Plane-wave PAW DFT in VASP 6.6.1, in r²SCAN, HSE06 and PBEsol, all on that one structure, with a cutoff of 450 eV, real-space projectors, Gaussian smearing of 0.05 eV, a shifted 2×2 mesh, and the Coulomb kernel cut off across the vacuum. The PAW files are Si_GW, Ge_d, H and O. Each energy is the difference of two self-consistent total energies, with and without the hole (ΔSCF). The hole is spherical and has no spin, and the rest of the core is frozen. The runs have no spin. The electron leaves the slab. Our own classical correction turns the thin slab, with a hole in every cell, into a thick solid with one hole. It treats the hole as a charge in a layered dielectric (after Komsa and Pasquarello, Phys. Rev. Lett. 110, 095505, 2013), whose permittivity is the slab's own answer to a field in r²SCAN. With a hole the bands' fillings are held, with few or no empty bands, so VASP's warnings of too few bands and of their order are expected. The energy is minimised until a step gains under 3 meV, or for at most 16 steps (twice, if those still gain over 30), in PBEsol from the ground state's orbitals, and then in each other functional from the last one's. That aims at the state which grows out of the ground state, though where the hole pulls an empty level down, electrons can drift into it. Ge's 3d shell is in the valence, so a hole in its 3p shell stands in for one in 3d. HSE06 took one point of that mesh, plus r²SCAN's change from there to the whole mesh. Charges are Bader's, from critic2, and count the hole's own. They're only a rough guide to a shift, since a hole makes its atom's basin swell, and the border between two atoms of one element moves easily. So a species' gain of Bader electrons overstates what the hole draws from the slab, most of all where its atom is bonded to the surface. A bond here is a distance within about 0.4 Å of the sum of two covalent radii.", "scale": "The calculation gives only differences, so each functional is made to match one measured line of each element, which no shift depends on: O 1s at 539.9 eV in H2O gas (as given by Ozaki et al., 2016); Si 2p3/2 at 107.1 eV in SiH4 gas (our estimate from the 107.3 eV that Ozaki et al., 2016 give for Si 2p, which we take for the doublet's centre); Ge 3d5/2 at 36.85 eV in GeH4 gas (our estimate from the unresolved doublet's 36.9 eV in Perry and Jolly, 1973, on a later calibration).", "known_errors": "Our lab check was on bare and ended faces of Si, Ge, diamond and SiC, small organic molecules on Si and Ge, and bare III–V faces. r²SCAN missed 31 measured shifts between two lines of one element in one sample by 0.12 eV on average, or 25% of their mean size (HSE06 by 0.12 eV and PBEsol by 0.14 eV), and by 0.6 at most, and had the right sign in 24 of the 25 of 0.2 eV or more. It missed 6 distances between lines of unlike elements by 0.17 eV on average, or 0.06% (HSE06 by 0.16 eV and PBEsol by 0.24 eV), and by 0.3 at most. In a change of those from one species or surface to another it missed by 0.23 eV, or 25% of the changes' mean size. That met our own marks. On the molecules by which we chose the PAW files, r²SCAN's shifts differed on average from those of all-electron PySCF, whose whole core relaxes, by 0.03 eV for O (2%; 8 molecules; 0.05 eV in the final-state part alone), 0.18 eV for Si (7%; 6 molecules; 0.11 eV in the final-state part alone) and 0.04 eV for Ge (1%; 5 molecules; 0.10 eV in the final-state part alone). In tests on a few insulators and semiconductors, a line moved by 0.03 eV on average and 0.16 at most with the holes twice as far apart, at the same coverage (21 holes, in PBEsol); by 0.03 eV on average and 0.10 at most with a thicker slab (9 holes, in PBEsol); by 0.01 eV on average and 0.08 at most with a finer k-mesh (15 holes, in PBEsol); by 0.03 eV on average and 0.13 at most with a cutoff of 600 eV and exact projectors (9 holes, in r²SCAN). Between our thin slabs of one compound, the distance of the substrate's own lines from each other varies by up to about 0.4 eV (0.7 in SrTiO₃). No shift of a surface species from a free molecule was checked against measurements, and such a one also has the error of the face's vacuum level. The lines are for this coverage, and include the field of the species in the other cells. In three PBEsol tests outside metals, a quarter of the coverage moved a line by 0.14 to 0.37 eV, or 14 to 27% of the species' change to the vacuum level. A line also depends on its structure: bonds 0.02 Å shorter moved one molecule's Hf 4f by 0.22 eV.", "substrate": {"about": "Its own lines are of a hole on one atom near the clean slab's middle, which is only 4 Å under its outermost atoms, moved by their initial-state shifts to the mean of that element's atoms there.", "binding_energy_eV": {"Si 2p3/2": {"r²SCAN": 103.95, "HSE06": 104.0, "PBEsol": 104.08}, "Ge 3d5/2": {"r²SCAN": 33.63, "HSE06": 33.68, "PBEsol": 33.69}}, "standard_deviation_of_those_atoms'_levels_in_r²SCAN_eV": {"Si": 0.18, "Ge": 0.12}, "electronic_permittivity_in_the_slab's_middle_in_r²SCAN": 12.3, "change_of_the_vacuum_level_from_the_clean_face's_in_r²SCAN_eV": 0.38}, "lines": [{"line": "O 1s", "atom": "O1", "which_is": "O in O3, bonded to O, and to Si of the surface", "atoms_like_it_with_itself": 2, "bond_lengths_ang": {"O": [1.47], "surface Si": [1.7]}, "height_over_the_clean_face's_outermost_heavy_atom_ang": 0.7, "doubt": "Its energy was slow to settle, probably as electrons drifted into a level that the hole pulls down. So every functional's value may include some or all of that transfer, and a measured line may be split, or lie higher. ", "binding_energy_eV": {"r²SCAN": 536.96, "HSE06": 537.11, "PBEsol": 537.05}, "shifts": [{"from": "free O3's O bonded to O", "eV": {"r²SCAN": -4.78, "HSE06": -4.64, "PBEsol": -4.72}, "initial-state_part_in_r²SCAN_eV": -1.69, "final-state_part_in_r²SCAN_eV": -3.09}], "in_r²SCAN": {"bader_charge_without_and_with_the_hole_e": [-0.81, -0.48], "species'_gain_of_bader_electrons_with_the_hole": 0.41, "correction_for_the_hole's_images_already_included_eV": 2.36}}, {"line": "O 1s", "atom": "O2", "which_is": "O in O3, bonded to 2 O", "atoms_like_it_with_itself": 1, "bond_lengths_ang": {"O": [1.47, 1.48]}, "height_over_the_clean_face's_outermost_heavy_atom_ang": 2.1, "doubt": "Its energy was slow to settle, probably as electrons drifted into a level that the hole pulls down. So every functional's value may include some or all of that transfer, and a measured line may be split, or lie higher. ", "binding_energy_eV": {"r²SCAN": 538.24, "HSE06": 538.61, "PBEsol": 538.13}, "shifts": [{"from": "free O3's O bonded to 2 O", "eV": {"r²SCAN": -9.06, "HSE06": -8.91, "PBEsol": -9.12}, "initial-state_part_in_r²SCAN_eV": -4.92, "final-state_part_in_r²SCAN_eV": -4.14}], "in_r²SCAN": {"bader_charge_without_and_with_the_hole_e": [-0.04, -0.01], "species'_gain_of_bader_electrons_with_the_hole": 0.62, "correction_for_the_hole's_images_already_included_eV": 2.31}}, {"line": "Si 2p3/2", "atom": "Si3", "which_is": "surface Si bonded to Si and Ge, and to 2 O of the species", "atoms_like_it_with_itself": 1, "bond_lengths_ang": {"Si": [2.35], "Ge": [2.39], "species O": [1.7, 1.7]}, "height_over_the_clean_face's_outermost_heavy_atom_ang": 0.0, "binding_energy_eV": {"r²SCAN": 105.69, "HSE06": 105.8, "PBEsol": 105.61}, "shifts": [{"from": "the substrate's own line", "eV": {"r²SCAN": 1.74, "HSE06": 1.8, "PBEsol": 1.53}, "initial-state_part_in_r²SCAN_eV": 1.08, "final-state_part_in_r²SCAN_eV": 0.66}], "in_r²SCAN": {"bader_charge_without_and_with_the_hole_e": [1.5, 0.95], "correction_for_the_hole's_images_already_included_eV": 2.27}}, {"line": "Ge 3d5/2", "atom": "Ge4", "which_is": "surface Ge bonded to 2 H and 2 Ge", "atoms_like_it_with_itself": 1, "bond_lengths_ang": {"H": [1.53, 1.54], "Ge": [2.42, 2.43]}, "height_over_the_clean_face's_outermost_heavy_atom_ang": 0.1, "binding_energy_eV": {"r²SCAN": 34.07, "HSE06": 34.1, "PBEsol": 34.07}, "shifts": [{"from": "the substrate's own line", "eV": {"r²SCAN": 0.43, "HSE06": 0.41, "PBEsol": 0.39}, "initial-state_part_in_r²SCAN_eV": 0.05, "final-state_part_in_r²SCAN_eV": 0.38}], "in_r²SCAN": {"bader_charge_without_and_with_the_hole_e": [0.59, 0.4], "correction_for_the_hole's_images_already_included_eV": 2.27}}], "agreement_of_the_functionals": {"shifts_whose_sign_they_agree_on": 4, "shifts_whose_sign_they_disagree_on": 0, "their_mean_span": "0.17 eV, or 4% of the shifts' mean size"}, "clean_face's_top_atoms'_binding_energies_in_r²SCAN_eV": ["Ge bonded to H, 2 Ge and Si, 0.0 Å deep: 33.85", "Si bonded to H and 3 Ge, 0.0 Å deep: 104.17", "Ge bonded to H, 2 Si and Ge, 0.0 Å deep: 33.84", "Ge bonded to H and 3 Si, 0.0 Å deep: 33.86", "Si bonded to H, Si and 2 Ge, 0.1 Å deep: 104.14", "Si bonded to H, 2 Si and Ge, 0.1 Å deep: 104.13", "Ge bonded to Si and 3 Ge, 1.2 Å deep: 33.63", "Si bonded to Si and 3 Ge, 1.3 Å deep: 103.95"], "structure": {"about": "In Å, with z along the outward normal. The atoms with lines are numbered, and the rest of the species and the slab's nearest atoms follow.", "cell_ang": [[11.067, 0.0, 0.0], [0.0, 11.067, 0.0], [0.0, 0.0, 22.0]], "atoms": ["O1 0.00 0.00 0.00", "O2 0.43 -0.48 1.32", "Si3 1.04 -1.13 -0.73", "Ge4 3.78 -3.95 -0.65", "O 1.43 -1.47 0.88", "H 4.57 -4.69 0.43", "H 2.85 -2.96 0.08", "Si 2.57 0.05 -2.07", "Ge -0.23 -2.76 -1.94", "Ge 2.42 -5.45 -1.98", "Ge 5.25 -2.62 -2.06", "H -1.86 1.79 0.72", "Ge -2.19 2.07 -0.75"]}, "run_times": ["the ground state of a slab in VASP, in PBEsol and then r²SCAN, with its answer to a field (83 atoms): 683 s on 16 vCPUs (Intel Xeon).", "the ground state of a slab in VASP, in PBEsol and then r²SCAN and then HSE06 (83 atoms): 1,451 s on 16 vCPUs (AMD EPYC).", "a core hole of a slab in VASP, in PBEsol and then r²SCAN, 4 runs (83 atoms): 315 to 973 s each on 16 vCPUs (AMD EPYC, Intel Xeon).", "a core hole of a slab in VASP, in PBEsol and then r²SCAN and then HSE06, 4 runs (83 atoms): 680 to 1,523 s each on 16 vCPUs (AMD EPYC, Intel Xeon)."]}